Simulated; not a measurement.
{"formula": "MgIn2Po4", "space_group": "I-42m", "property": "electric field gradients and quadrupole couplings", "method": {"name": "r²SCAN+rVV10", "program": "dft", "known_error": "In our tests on 74 crystals, 83 quadrupole couplings of various elements lay typically 10% from the measured ones, and within 25% four times in five, though small ones can be far off."}, "notes": ["The gradients are for atoms at rest. Vzz is the tensor's principal value of largest size. A coupling is the size of eQVzz/h, for the isotope's tabulated quadrupole moment Q (Stone, IAEA, INDC(NDS)-0833, 2021).", "Spin–orbit coupling is left out, which can move the gradients at and beside In and Po. In our tests it moved some heavy elements' by next to nothing, and Bi's in Bi₂Se₃ by over half.", "We haven't compared a gradient at Po with measurement, so the known error doesn't cover it.", "The remaining notes are on the crystal's structure and ground state.", "Nearly all the compounds of Po from which the hull is built are copies of like elements' compounds, so a missing competing phase is likelier than usual.", "Without spin–orbit coupling, the gap in r²SCAN+rVV10 of a compound of Pb, Bi or Po can be far wider than the real one, as it is in PbTe and Bi₂Te₃.", "With spin–orbit coupling a gap in r²SCAN+rVV10 is usually too narrow, so it needn't be nearer the real one than the gap without."], "values": {"sites": {"Mg": {"Vzz_1e21_V_per_m2": 0.4, "asymmetry": 0.0, "isotope": "25Mg", "quadrupole_coupling_size_MHz": 1.94, "highest_NQR_line_MHz": 0.582}, "In": {"Vzz_1e21_V_per_m2": -1.38, "asymmetry": 0.0, "Vzz_axis": "along c", "isotope": "115In", "quadrupole_coupling_size_MHz": 25.8, "highest_NQR_line_MHz": 4.3}, "Po": {"Vzz_1e21_V_per_m2": -67.3, "asymmetry": 0.44}}}, "structure": {"cell": {"a": 6.422, "c": 12.789}, "sites": [["Mg", "2a", 0, 0, 0], ["In", "4d", 0, 0.5, 0.25], ["Po", "8i", 0.2214, 0.2214, 0.3905]], "relaxed_in": "r²SCAN+rVV10", "starting_structure": "a calculated one, made by putting other elements into a structure from the Materials Project or the Crystallography Open Database, with its cell estimated from like compounds, by learned potentials and a fit to DFT's volumes"}, "ground_state": {"method": "r²SCAN+rVV10", "program": "dft", "energy_above_hull_meV_per_atom": 0, "magnetic_order": "none"}, "notes_on_the_results": {"notes": ["By Löwdin's projections, In's p orbital along the axis of Vzz holds 0.60 electrons, and the two across it 0.58 each on average. These counts move charge from anions to cations, so they compare only between sites with like neighbours, and to about 0.03 electron. In our tests an imbalance of under 0.2 electron followed the gradient poorly."]}, "run_times": {"this_property": ["r²SCAN+rVV10 single point with electric field gradients (7 atoms, 147 k-points): 21 s on 4 vCPUs (AMD EPYC).", "r²SCAN+rVV10 single point (7 atoms, 147 k-points): 22 s on 4 vCPUs (AMD EPYC).", "Together these used 2.9 vCPU-minutes."]}}